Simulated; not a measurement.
{"film": "amorphous In–Zn oxide (In:Zn = 1:1)", "defect": "one added H", "method": "Plane-wave PAW DFT in VASP 6.6.1, with the potentials In_d, Ga_d_GW, Zn, O and H, at 450 eV, in a periodic amorphous cell of about 72 metal atoms, made self-consistent at the one k-point (¼, ¼, ¼). Each run begins with a rough one in PBEsol, which in a charged cell gives a BRMIX warning, as it starts from neutral atoms. Every run is a single point at a structure that r²SCAN relaxed in our DFT code, in a cell that a learned potential had quenched. A defect's structure is a minimum from a search about one site. It needn't be the lowest there, nor its charge the stable one. The cell has one defect for about 100 O, and a uniform background cancels any charge. Its O are matched to the perfect film's by the least movement, which also names any vacant site, and a distance from the defect is from the nearest of that site and its H. The O K edge is the absorption of X-rays by one O's 1s electron, in the dipole approximation, as the mean of three polarisations. The cell is made self-consistent, without spin, with a whole 1s electron or half of one taken from that O and from the cell, in the meta-GGA r²SCAN or LAK. With that density held, the empty levels are found at four special k-points. A line's energy is its level, plus the cost in total energy of the whole hole in the same functional, plus one constant for each method, which puts crystalline ZnO's highest peak at 537.6 eV, the median of seven published spectra, which span 1.1 eV. Lines are Gaussians, 1 eV wide at half height, and there are no vibrations or excitations of a second electron. Everything is for 528 to 548 eV. The edge is where the cross-section first reaches 0.25 Mb, the mean energy is weighted by it, and a peak is a maximum that stands out by 3% of the highest. An initial-state shift is the depth of r²SCAN's 1s level with no hole, less the mean in the perfect cell. For that, the levels of the half of the atoms that lie furthest from the defect are aligned with the perfect cell's. The O is the hydroxyl's, or at a vacancy the one within 4 Å whose level the vacancy changes most, up or down. It's compared with the O at the same site of the perfect film. A film's spectrum would be the mean over all its O. The initial-state shifts aren't corrected for the charged defect's periodic images or background. In, Ga and Zn count as bonded to O within 2.65, 2.35 and 2.5 Å, and to H within 2.45, 2.2 and 2.25, and H to O within 1.3.", "film's_making": "The film is modelled by 7 cubic, periodic and stoichiometric cells of 162 atoms, with no surface and no hydrogen of their own. A learned potential cooled each from a melt, at 10 K/ps from 1,900 to 700 K, at no pressure. 5 more of this film's cells were dropped for beginning to crystallise. r²SCAN relaxed the cells to zero pressure, though a cube keeps a shear stress of about 1 GPa, and aged them: it put a vacancy (neutral, and +2) or a proton at each O, or a hydride beside each metal atom, relaxed, undid that and relaxed again, and kept any form that was over 0.04 eV lower with no O–O or metal–metal bond. A wider search can still find lower ones. A sputtered or ALD film isn't made so, and its structure may differ.", "known_errors": "At three sites in r²SCAN with a whole hole, a 3×3×3 mesh in place of the four k-points changed the cross-section by 1% on average, and moved the edge and peaks by at most 0.1 eV, though a faint peak can come or go. No larger cell was tried, and no second code has repeated a spectrum.", "lab_check": "Six measured peaks of crystalline β-Ga₂O₃, In₂O₃ and Mg(OH)₂ were compared with our nearest ones. On the scale that we had fixed beforehand, from the highest peaks of ZnO and MgO, r²SCAN's with a whole hole were 1.0 eV off on average, or 30% of the peaks' spacing, which misses our bar of 15%. That matched different peaks of MgO, so after seeing the spectra we set the scale here on ZnO alone. On it the miss is 0.5 eV (15%) with a whole hole in either functional, which is no fresh test. Half a hole does as well on the oxides, but gives no separate first peak in the hydroxide. The heights weren't checked, and we found no measured spectrum of a film like these or of a defect.", "series": "O K edges: added H atoms in amorphous In–Zn oxide (In:Zn = 1:1)", "cell": {"name": "cell 2, site 108", "atoms_with_no_defect": "In36 Zn36 O90", "side_Å": 12.77, "film's_density_g/cm³": 6.32}, "charge": "+1", "hydrogen_is": "a hydroxyl", "atoms_within_4_Å_of_the_defect_or_described_below,_by_their_numbers_in_this_cell,_xyz_in_Å": "H 162: 0.00 0.00 0.00; O 154: 0.89 0.40 0.06; O 108: -1.53 -0.78 -1.15; Zn 42: 0.81 1.17 -1.83; O 72: -1.70 0.60 1.67; Zn 40: 2.27 -0.98 0.24; In 29: -2.31 -1.18 0.77; Zn 70: -1.20 2.30 0.91; O 106: -0.28 2.59 -0.96; O 90: 1.08 -2.28 -1.19; In 34: 1.50 1.37 2.00; Zn 44: 0.35 -3.10 0.36; O 94: -1.00 -2.51 1.78; O 119: 0.47 -0.03 -3.32; O 76: 1.82 -2.42 1.43; In 18: -0.21 -2.00 -2.81; O 77: 0.64 -0.03 3.43; O 150: 0.44 3.16 1.72; O 138: 3.28 0.38 1.56; In 16: -3.11 0.17 -2.09", "about_this_form": ["The film doesn't go back once this defect is undone, so its changes include a lasting rearrangement."], "O": "atom 154", "is": "a hydroxyl's O", "neighbours_(and_how_many_O_each_metal_has)": "Zn at 1.96 Å (5 O), Zn at 2.05 Å (4 O), In at 2.25 Å (5 O); H at 0.976 Å", "from_the_defect_Å": 0.98, "in_the_perfect_film": "Zn at 1.95 Å (5 O), Zn at 2.02 Å (4 O), In at 2.16 Å (4 O), In at 2.17 Å (5 O)", "moved_from_there_Å": 0.25, "initial-state_shift_in_r²SCAN_eV": 1.17, "of_which_the_change_from_the_perfect_film_eV": 0.89, "absorption_in_the_perfect_film": {"cross-section_in_Mb_at_every_0.5_eV_from_528_eV": {"r²SCAN, whole hole": "0.00 0.00 0.00 0.00 0.00 0.01 0.04 0.12 0.29 0.53 0.77 0.85 0.77 0.70 0.75 0.88 0.98 1.00 0.96 0.89 0.90 0.82 0.61 0.44 0.41 0.41 0.42 0.38 0.31 0.29 0.32 0.34 0.35 0.37 0.39 0.42 0.39 0.32 0.28 0.28 0.32", "r²SCAN, half a hole": "0.00 0.00 0.00 0.00 0.01 0.04 0.10 0.19 0.33 0.53 0.73 0.80 0.76 0.71 0.80 0.93 1.02 1.09 1.11 1.18 1.22 1.03 0.75 0.63 0.59 0.58 0.54 0.44 0.38 0.39 0.41 0.41 0.41 0.43 0.49 0.49 0.41 0.34 0.32 0.34 0.38", "LAK, whole hole": "0.00 0.00 0.00 0.00 0.00 0.01 0.04 0.13 0.30 0.54 0.75 0.82 0.75 0.71 0.75 0.88 0.96 0.96 0.90 0.84 0.86 0.79 0.59 0.42 0.39 0.39 0.40 0.37 0.30 0.28 0.30 0.33 0.34 0.36 0.38 0.41 0.38 0.31 0.28 0.28 0.32"}, "peaks_in_eV_(and_Mb)": {"r²SCAN, whole hole": "533.4 (0.85), 536.4 (1.00), 545.5 (0.42)", "r²SCAN, half a hole": "533.5 (0.80), 537.9 (1.23), 545.3 (0.50)", "LAK, whole hole": "533.4 (0.82), 536.2 (0.96), 545.5 (0.41)"}, "edge_eV": {"r²SCAN, whole hole": 531.91, "r²SCAN, half a hole": 531.74, "LAK, whole hole": 531.86}, "mean_energy_eV": {"r²SCAN, whole hole": 538.39, "r²SCAN, half a hole": 538.57, "LAK, whole hole": 538.35}}, "absorption_with_the_defect": {"cross-section_in_Mb_at_every_0.5_eV_from_528_eV": {"r²SCAN, whole hole": "0.00 0.00 0.00 0.00 0.00 0.00 0.00 0.00 0.01 0.02 0.06 0.14 0.28 0.52 0.75 0.89 1.12 1.23 1.30 1.39 1.25 1.05 0.97 0.95 0.86 0.63 0.44 0.40 0.41 0.42 0.43 0.44 0.46 0.46 0.39 0.30 0.25 0.27 0.34 0.37 0.35", "r²SCAN, half a hole": "0.00 0.00 0.00 0.00 0.00 0.00 0.00 0.01 0.02 0.05 0.09 0.16 0.26 0.44 0.57 0.61 0.68 0.81 0.99 1.16 1.25 1.27 1.38 1.43 1.26 0.90 0.70 0.64 0.60 0.57 0.57 0.61 0.64 0.58 0.44 0.34 0.32 0.38 0.42 0.42 0.38", "LAK, whole hole": "0.00 0.00 0.00 0.00 0.00 0.00 0.00 0.00 0.01 0.02 0.06 0.13 0.27 0.50 0.75 0.93 1.17 1.25 1.26 1.36 1.24 1.02 0.91 0.90 0.85 0.66 0.44 0.38 0.39 0.40 0.41 0.42 0.43 0.45 0.40 0.31 0.26 0.25 0.31 0.36 0.35"}, "peaks_in_eV_(and_Mb)": {"r²SCAN, whole hole": "537.4 (1.39), 544.2 (0.47)", "r²SCAN, half a hole": "539.4 (1.43), 544.0 (0.64), 547.2 (0.43)", "LAK, whole hole": "537.5 (1.36), 544.4 (0.45)"}, "edge_eV": {"r²SCAN, whole hole": 533.9, "r²SCAN, half a hole": 533.95, "LAK, whole hole": 533.94}, "mean_energy_eV": {"r²SCAN, whole hole": 539.37, "r²SCAN, half a hole": 540.01, "LAK, whole hole": 539.33}}, "change_from_the_perfect_film_eV": {"edge": {"r²SCAN, whole hole": 1.99, "r²SCAN, half a hole": 2.2, "LAK, whole hole": 2.07}, "mean energy": {"r²SCAN, whole hole": 0.98, "r²SCAN, half a hole": 1.44, "LAK, whole hole": 0.98}}, "run_times": ["r²SCAN ground state, with core levels and field gradients, in VASP, 2 runs (162 to 163 atoms): 631 to 1,083 s each on 16 vCPUs (AMD EPYC).", "r²SCAN single point with a core hole, and its absorption at that density, in VASP, 2 runs (162 to 163 atoms): 2,257 to 2,463 s each on 16 vCPUs (AMD EPYC).", "r²SCAN single point with half a core hole, and its absorption at that density, in VASP, 2 runs (162 to 163 atoms): 1,519 to 1,764 s each on 16 vCPUs (Intel Xeon).", "LAK single point with a core hole, and its absorption at that density, in VASP, 2 runs (162 to 163 atoms): 1,212 to 2,993 s each on 16 vCPUs (AMD EPYC).", "LAK ground state, with core levels and field gradients, in VASP, 2 runs (162 to 163 atoms): 742 to 798 s each on 16 vCPUs (AMD EPYC, Intel Xeon)."]}